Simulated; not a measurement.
{"formula": "InCl", "space_group": "Cmcm", "property": "electric field gradients and quadrupole couplings", "method": {"name": "r²SCAN+rVV10", "program": "dft", "known_error": "In our tests on 74 crystals, 83 quadrupole couplings of various elements lay typically 10% from the measured ones, and within 25% four times in five, though small ones can be far off."}, "notes": ["The gradients are for atoms at rest. Vzz is the tensor's principal value of largest size. A coupling is the size of eQVzz/h, for the isotope's tabulated quadrupole moment Q (Stone, IAEA, INDC(NDS)-0833, 2021).", "Spin–orbit coupling is left out, which can move the gradients at and beside In. In our tests it moved some heavy elements' by next to nothing, and Bi's in Bi₂Se₃ by over half.", "The remaining notes are on the crystal's structure and ground state.", "The gap of a halide in r²SCAN+rVV10 is typically 25 to 35% too narrow, by our tests."], "structure": {"cell": {"a": 4.187, "b": 12.122, "c": 4.434}, "sites": [["In", "4c", 0, 0.1075, 0.25], ["Cl", "4c", 0, 0.3395, 0.25]], "relaxed_in": "r²SCAN+rVV10", "starting_structure": "a calculated one from the Materials Project"}, "values": {"sites": {"In": {"Vzz_1e21_V_per_m2": -6.66, "asymmetry": 0.62, "isotope": "115In", "quadrupole_coupling_size_MHz": 124, "highest_NQR_line_MHz": 20.0}, "Cl": {"Vzz_1e21_V_per_m2": -0.91, "asymmetry": 0.69, "Vzz_axis": "along a", "isotope": "35Cl", "quadrupole_coupling_size_MHz": 1.79, "highest_NQR_line_MHz": 0.962}}}, "ground_state": {"method": "r²SCAN+rVV10", "program": "dft", "energy_above_hull_meV_per_atom": 7, "magnetic_order": "none"}, "notes_on_the_results": {"notes": ["By Löwdin's projections, Cl's p orbital along the axis of Vzz holds 1.81 electrons, and the two across it 1.80 each on average. These counts move charge from anions to cations, so they compare only between sites with like neighbours, and to about 0.03 electron. In our tests an imbalance of under 0.2 electron followed the gradient poorly."]}, "run_times": {"this_property": ["r²SCAN+rVV10 single point with electric field gradients (4 atoms, 324 k-points): 7 s on 4 vCPUs (AMD EPYC).", "r²SCAN+rVV10 single point (4 atoms, 324 k-points): 8 s on 4 vCPUs (AMD EPYC).", "Together these used 60 vCPU-seconds."]}}